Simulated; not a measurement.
{"formula": "LiNiF4", "space_group": "C2/m", "property": "magnetic ground state among collinear orders", "method": {"name": "r²SCAN+U (U = 2.4 eV on Ni)", "program": "dft", "known_error": "On oxides and halides with a U in our tests, it told rightly whether a magnet has a net moment or is an antiferromagnet in 158 of 184, missed measured ordered moments by 0.3 μB on average, and gave an order to 10 of 11 that really have none. Its competing phases and elements may have used any of our builds. Put on one zero, their energies agreed within 0.13 meV per atom in nine of ten, but about one magnetic run in fifty ended in another state."}, "notes": ["The moments are spins alone, and a site's is that within a sphere whose radius is about 0.4 of its atom's shortest bond.", "A label such as F1 counts that element's sites, in the structure's order.", "In our tests on five chlorides and bromides, the gap in r²SCAN with a U was up to 1.5 eV too narrow. We have tested no fluoride, whose gap may be several eV too narrow."], "caution": "Some of these results are doubtful; see the notes after them.", "structure": {"cell": {"a": 6.612, "b": 6.144, "c": 2.981, "beta": 92.84}, "sites": [["Li", "2a", 0, 0, 0], ["Ni", "2d", 0, 0.5, 0.5], ["F", "4h", 0, 0.2098, 0.5], ["F", "4i", 0.3124, 0, 0.0219]], "relaxed_in": "r²SCAN+U (U = 2.4 eV on Ni)", "starting_structure": "a calculated one, made by putting other elements into a structure from the Materials Project or the Crystallography Open Database and relaxing it with the learned potential PET-OMat"}, "values": {"magnetic_order": "antiferromagnetic", "kind_of_order_is_decided_in_this_method": true, "net_moment_μB_per_formula_unit": 0.0, "site_moments_μB": {"Ni": [0.94, -0.94], "F1": [0.04, -0.04], "F2": [0.07, -0.07]}, "list_of_orders": [{"order": "the ground state's order (spins opposed in all of the Ni–Ni pairs at 2.98 Å, all at 4.52 Å and none at 5.32 Å)", "energy_meV_per_magnetic_atom": -4.0}, {"order": "spins opposed in all of the Ni–Ni pairs at 2.98 Å, none at 4.52 Å and all at 5.32 Å", "energy_meV_per_magnetic_atom": -3.8}, {"order": "spins opposed in all of the Ni–Ni pairs at 2.98 Å, half at 4.52 Å and half at 5.32 Å", "energy_meV_per_magnetic_atom": -3.5}, {"order": "spins opposed in half of the Ni–Ni pairs at 2.98 Å, half at 4.52 Å and all at 5.32 Å", "energy_meV_per_magnetic_atom": -2.2}, {"order": "parallel spins", "energy_meV_per_magnetic_atom": 0}]}, "ground_state": {"method": "r²SCAN+U", "program": "dft", "energy_above_hull_meV_per_atom": 8}, "notes_on_the_results": {"notes": ["By their coarse meshes of k-points, the list's energies can be several meV off.", "Spins are opposed in all of the Ni–Ni pairs at 2.98 Å.", "This is the lowest state found from nine collinear starts. The list's distances and energies, per Ni, are from rougher runs with fewer k-points, on the structure relaxed from parallel spins. With the two compared states relaxed and with the full k-points, this state lies 4.2 meV per Ni below parallel spins. The list leaves out further states, from −1.7 up.", "The electrons with a U may settle in several states, and this is the lowest that a search found in this cell. A run that starts from free atoms' orbitals, with high parallel spins, ends instead in another insulating state with moments of 2.2 μB. That lies 47 meV per atom above the lowest state that a search of the orbitals finds, with both on a starting guess that a learned potential had relaxed and DFT hadn't."]}}